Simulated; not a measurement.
{"formula": "LiCl·H2O", "space_group": "Cmcm", "property": "effective masses", "method": {"name": "r²SCAN without spin–orbit coupling or phonons, as the bare bands' conductivity masses, averaged over each edge's carriers at 300 K", "program": "The DFT code and BoltzTraP2 26.3.1", "known_error": "In our tests against HSE06 with spin–orbit coupling, r²SCAN's mean masses were 8% off for the electrons of 12 semiconductors and 13% off for the holes of nine, which were mostly too light."}, "notes": ["A carrier's mass is the harmonic mean over directions.", "The distance to the next band is the least at one k-point, among the states within 0.1 eV of the edge.", "The remaining notes are on the crystal's structure and ground state.", "The gap in r²SCAN is typically 20 to 30% too narrow, by our tests."], "values": {"electron_mass_mₑ": 0.48, "electron_masses_by_direction_mₑ": {"along b": 0.44, "along c": 0.47, "along a": 0.55}, "electron_density_of_states_mass_mₑ": 0.48, "effective_density_of_conduction_states_at_300_K_per_cm3": 8.3e+18, "conduction_bottom_at": "Γ", "distance_to_the_next_conduction_band_eV": 1.87, "hole_mass_mₑ": 2.5, "hole_masses_by_direction_mₑ": {"along b": 1.2, "along c": 3.8, "along a": 10}, "hole_density_of_states_mass_mₑ": 6.3, "effective_density_of_valence_states_at_300_K_per_cm3": 4e+20, "valence_top_at": "Γ", "distance_to_the_next_valence_band_eV": 0.0}, "structure": {"cell": {"a": 7.592, "b": 7.681, "c": 7.591}, "sites": [["Li", "4a", 0, 0, 0], ["Li", "4c", 0, 0.3197, 0.25], ["O", "8f", 0, 0.2652, 0.507], ["H", "16h", 0.1004, 0.3147, 0.5705], ["Cl", "8g", 0.2389, 0.0248, 0.25]], "relaxed_in": "r²SCAN", "starting_structure": "a measured one from the Crystallography Open Database"}, "ground_state": {"method": "r²SCAN", "program": "dft", "energy_above_hull_meV_per_atom": 0, "magnetic_order": "none"}, "run_times": {"this_property": ["r²SCAN single point with band energies, 5 runs (20 atoms, 36 k-points): from 6 s (bands at 55 k-points) to 12 s (bands at 320 k-points) on 16 vCPUs (AMD EPYC), summing to 40 s.", "r²SCAN single point with band energies (20 atoms, 36 k-points, bands at 17 k-points): 7 s on 4 vCPUs (AMD EPYC).", "BoltzTraP2, band interpolation and Boltzmann transport (20 atoms, 8 bands, 563 irreducible k-points): 19 s on 4 vCPUs (AMD EPYC).", "Together these used 12 vCPU-minutes."]}}